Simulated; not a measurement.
{"formula": "ZnH2Se2O8", "space_group": "P2_1/c", "property": "lattice thermal conductivity", "of": {"temperature_K": 300}, "method": {"name": "the phonons' Boltzmann equation with three-phonon, four-phonon and isotope scattering, and wave-like tunnelling between branches, on forces from r²SCAN", "program": "The DFT code, and phono3py 4.13, with our own scripts for the force constants, the four-phonon rates and the isotopes' scattering", "known_error": "In our test of r²SCAN near 300 K on 44 crystals that are bonded in three dimensions, it lay typically 13% above single crystals' measured values and 50% above polycrystals', and one in ten was off by a factor of 2. None of those was a metal or a magnet, or held hydrogen. Our first tests had four-phonon rates from the quartic constants alone. With this record's method, on r²SCAN's or r²SCAN+rVV10's forces from the DFT code, 68 crystals' conductivities near 300 K lay a median of 12% above their measured values, and missed them by a factor of 1.3 on average. Most of those have no molecular ion."}, "notes": ["The conductivity is a mean over directions, for the perfect lattice as it is at 0 K, whether or not that survives to this temperature.", "The force constants were fitted to the forces in 70 randomly displaced supercells, with Born charges found by perturbation theory with r²SCAN.", "The strongest bonds set the cubic forces' share, which says little of a loosely held atom.", "The carriers' medians are weighted by the heat that each mode carries, and that of the free path needn't be the product of the other two. These medians follow whichever modes still carry the heat, so more scattering can raise them.", "Branches are counted from the lowest at each wavevector.", "The phonons' mesh has 225 wavevectors, and a listed mode's share of the heat is that of all its equivalent wavevectors together. The modes nearest Γ also stand for the longer waves that the mesh misses, so their shares, and those of the lowest frequencies, depend on the mesh.", "Tunnelling between branches is in the conductivity, and is left out of the shares of the heat and of the medians.", "Hydrogen's zero-point motion is large, and its effect on the force constants is left out. In our test, r²SCAN gave LiH 1.5 times its measured conductivity, and NaH 3 times a pressed pellet's.", "An element's sites are numbered in the order in which the structure lists them.", "Wavevectors q are in the reciprocal axes of the conventional cell.", "The remaining notes are on the crystal's structure and ground state.", "The gap in r²SCAN is typically 20 to 30% too narrow, by our tests."], "values": {"conductivity_W_per_m_K": 1.7, "conductivity_by_axis_W_per_m_K": {"a": 1.9, "b": 1.9, "c": 1.3}, "principal_conductivities_W_per_m_K": [1.2, 1.9, 1.9], "isotopically_pure_conductivity_W_per_m_K": 1.7, "conductivity_in_100_nm_grains_W_per_m_K": 1.5, "conductivity_by_axis_within_one_100_nm_grain_W_per_m_K": {"a": 1.6, "b": 1.7, "c": 1.1}, "frequency_below_which_heat_is_carried_in_100_nm_grains_cm-1": {"50%": 53, "90%": 194}, "percent_of_heat_by_the_lowest_three_branches_in_100_nm_grains": 58, "lattice_thermal_diffusivity_mm2_per_s": 0.76, "isochoric_heat_capacity_MJ_per_m3_K": 2.22, "heat_carriers": {"median_free_path_nm": 8.7, "median_speed_km_per_s": 2.0, "median_lifetime_ps": 4.4, "percent_of_heat_capacity_that_carries_half_the_heat": 1.2}, "frequency_below_which_heat_is_carried_cm-1": {"50%": 48, "90%": 160}, "percent_of_heat_by_frequency_cm-1": {"0 to 50": 54, "50 to 100": 28, "100 to 150": 7, "150 to 200": 3, "200 to 250": 2, "250 to 300": 1, "over 300": 5}, "percent_of_heat_by_branch": {"1": 20, "2": 24, "3": 21, "4": 4, "5": 5, "6": 2, "7 to 78": 25}, "modes_that_carry_the_most_heat": [{"branch": 3, "at": "q = (1/9, 0, 0)", "equivalent_wavevectors": 2, "frequency_cm-1": 34, "speed_km_per_s": 4.1, "lifetime_ps": 17, "percent_of_heat": 4.4}, {"branch": 3, "at": "q = (1/9, 0, −1/5)", "equivalent_wavevectors": 2, "frequency_cm-1": 36, "speed_km_per_s": 3.9, "lifetime_ps": 13, "percent_of_heat": 3.3}, {"branch": 3, "at": "q = (0, 0, 1/5)", "equivalent_wavevectors": 2, "frequency_cm-1": 30, "speed_km_per_s": 3.2, "lifetime_ps": 16, "percent_of_heat": 2.6}, {"branch": 2, "at": "q = (1/9, 1/5, 0)", "equivalent_wavevectors": 4, "frequency_cm-1": 28, "speed_km_per_s": 2.5, "lifetime_ps": 16, "percent_of_heat": 2.6}, {"branch": 3, "at": "q = (0, 1/5, 0)", "equivalent_wavevectors": 2, "frequency_cm-1": 40, "speed_km_per_s": 4.8, "lifetime_ps": 7.2, "percent_of_heat": 2.5}, {"branch": 1, "at": "q = (1/9, 0, 0)", "equivalent_wavevectors": 2, "frequency_cm-1": 19, "speed_km_per_s": 2.1, "lifetime_ps": 34, "percent_of_heat": 2.4}, {"branch": 2, "at": "q = (0, 1/5, 0)", "equivalent_wavevectors": 2, "frequency_cm-1": 20, "speed_km_per_s": 2.4, "lifetime_ps": 26, "percent_of_heat": 2.4}, {"branch": 1, "at": "q = (1/9, 0, −1/5)", "equivalent_wavevectors": 2, "frequency_cm-1": 20, "speed_km_per_s": 2.1, "lifetime_ps": 25, "percent_of_heat": 1.9}], "heat_capacity_weighted_anharmonic_linewidth_percent_of_frequency": 3.9, "cubic_forces_at_classical_thermal_displacements_percent_of_harmonic": 17, "four_phonon_percent_of_heat_carrying_phonons_scattering": 12, "tunnelling_percent_of_conductivity": 21}, "structure": {"cell": {"a": 5.053, "b": 8.673, "c": 8.266, "beta": 118.89}, "sites": [["Zn", "2a", 0, 0, 0], ["H", "4e", 0.4277, 0.0092, 0.6429], ["Se", "4e", 0.3305, 0.6833, 0.2852], ["O", "4e", 0.0388, 0.6347, 0.3068], ["O", "4e", 0.3086, 0.5883, 0.0965], ["O", "4e", 0.3138, 0.6353, 0.7253], ["O", "4e", 0.3474, 0.1442, 0.0333]], "relaxed_in": "r²SCAN", "starting_structure": "a measured one from the Crystallography Open Database"}, "ground_state": {"method": "r²SCAN", "program": "dft", "energy_above_hull_meV_per_atom": 15, "magnetic_order": "none"}, "notes_on_the_results": {"notes": ["The isotopes' scattering is by Tamura's formula, with each atom's density of modes from our own sum over 12,820 wavevectors, in place of phono3py's widths.", "The four-phonon rates are our own sum of the golden rule. Beside the quartic constants, their amplitude has the cubic ones in second order, which cancel much of the quartic term where stiff bonds swing.", "Resonances, which the three-phonon rates already count, are subtracted from the four-phonon ones, and a rate that then falls below zero is set to zero.", "The direction of the lowest principal value lies 5° from the normal to a and b.", "The conductivity would be 12% higher without four-phonon scattering, and unchanged in the relaxation-time approximation.", "Our own correction for the longest sound waves, which phono3py's mesh samples poorly, gives 13% of the conductivity.", "The grains' walls are taken to scatter every phonon. The conductivity in grains includes 0.35 W/(m K) of tunnelling, which was calculated again with the walls' scattering added to the modes' widths. The values by axis within one grain include tunnelling.", "Tunnelling isn't calculated again for the mean values without four-phonon scattering and with one isotope of each element, but is held at 0.35 W/(m K).", "By the fitted force constants, the lowest optical mode at Γ is 48 cm⁻¹, with 53% of its kinetic energy on Se and 46% on O (16% on O1 and 13% on O2); and the lowest mode of the waves that double the cell, at q = (0, 1/2, 0), is 40 cm⁻¹, moving the atoms mostly along c, with 46% of its kinetic energy on Se, 41% on O (13% on O1 and 12% on O2) and 13% on Zn. Under 40 cm⁻¹ the fit can be off by tens of cm⁻¹, and can hide a weak instability. A mode can be low because its atoms are heavy, so these shares needn't show which atom is held most loosely.", "A separate calculation of its harmonic spectrum, by frozen waves, found no imaginary mode at its own wavevectors."]}, "run_times": {"this_property": ["Drawing of randomly displaced supercells: 4 s on 4 vCPUs (AMD EPYC).", "r²SCAN single point, 74 runs: from 8 s (78 atoms, 6 k-points) to 23 s (130 atoms, 4 k-points) on 16 vCPUs, summing to 17 min.", "r²SCAN DFPT permittivity and Born charges with their ground state (26 atoms, 36 k-points, further k-points of its own for the field's response): 20 s on 16 vCPUs (AMD EPYC).", "phono3py and our own script, phonon Boltzmann transport with three-phonon scattering and randomly sampled four-phonon processes, after a fit of force constants to given forces (26 atoms, 225 three-phonon q-points): 25 min on 16 vCPUs (AMD EPYC).", "Together these used 11 vCPU-hours."]}}